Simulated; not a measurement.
{"reaction": "IrCp(chd) → Ir(chd) + Cp", "what": "Loss of Cp from (1,3-cyclohexadiene)(cyclopentadienyl)iridium as a radical, in the gas", "ligands": {"Cp": "cyclopentadienyl", "chd": "1,3-cyclohexadiene"}, "about": "Each species is calculated as one uncharged molecule in vacuum, in its lowest form found, whatever its form in a real solid, liquid or vapour. Molecules are chosen to fill series, and some have never been made.", "series": ["Loss of Cp from MCp(chd) as a radical, in the gas", "Loss of X from Ir(chd)X as a radical, in the gas", "Loss of Cp from IrCpZ (Z neutral) as a radical, in the gas"], "method": {"program": "The DFT code, in Gaussian basis sets, with all electrons and scalar relativity (X2C).", "structures": "Shapes, conformers and spins were searched with the learned potential OrbMol-v2. The lowest few of each spin were then relaxed in PBE0-D3(BJ), which also gave the harmonic vibrations. That used x2c-TZVPPall on C and H, and the energies' basis on other atoms.", "energies": "Single points on those structures, each with a search for lower electronic states, in x2c-TZVPPall (quadruple zeta from K on) with added diffuse functions, and with no counterpoise correction. Open shells are unrestricted, and so is a singlet where that lowers it. Each species has the spin that is lowest in ωB97M-V, which is the main method. ωB97M(2) is a double hybrid. Its second-order term can fail badly for a partly filled d shell, above all in the first row.", "CCSD(T)": "On restricted Hartree–Fock orbitals, in x2c-TZVPPall, plus MP2's change on going to x2c-QZVPPall with added diffuse functions. Hf to Hg instead have cc-pwCVTZ-PP and cc-pwCVQZ-PP, with core potentials. The valence is correlated, with any shells just under it, and the rest is frozen. It isn't extrapolated to a complete basis.", "thermal_terms": "An ideal gas at 1 bar, of rigid rotors with PBE0-D3(BJ)'s unscaled harmonic vibrations. The entropy of modes under about 100 cm⁻¹ is damped by Grimme's formula. Only one conformer counts, so entropies and free energies of floppy molecules are rough. All the methods share these terms, and the spin–orbit shift.", "charges_and_bond_orders": "Intrinsic charges and spin populations come from the DFT code's own form of intrinsic atomic orbitals, and bond orders are Wiberg–Mayer indices in similar orbitals.", "spin_orbit_coupling": "Its shift is that of self-consistent two-component PBE0, in a triple-zeta basis with spin–orbit core potentials on heavy atoms. A light degenerate radical has its first-order lowering instead, and a free F, Cl or Br atom has its hydride's shift plus that lowering (an atom's from the DFT code's built-in PBE atom)."}, "check_against_measurements": "This reaction counts as unchecked, as the check had too few cases like it. On 30 measured transition metals' bond enthalpies (nearly all to F, Cl or methyl, and none of them to Zr or Hf), ωB97M-V is off by a mean of 18 kJ/mol (4.8%), and passes the marks that were set beforehand.", "check_of_the_search": "Of 139 random reactions that were searched again, with 2.5 times the effort and other random starts, 0 of 263 species and 2 of 32 saddles came out over 4 kJ/mol lower. The largest fall in a barrier was 41 kJ/mol (13%). The reaction enthalpies moved by a mean of 0.1 kJ/mol (0.04%). That leaves out 1 whose repeat hadn't ended.", "products_less_reactants": {"enthalpy_at_298_K_kJ_per_mol": {"ωB97M-V": 534.1, "PBE0-D3(BJ)": 521.9, "r²SCAN-D4": 496.8, "ωB97M(2)": 560.2, "CCSD(T)": 527.2}, "agreement": "The 5 values agree on its sign. They span 63 kJ/mol, or 12% of ωB97M-V's.", "its_parts_kJ_per_mol": {"ωB97M-V electronic energy": 559.1, "spin–orbit shift": -9.4, "PBE0-D3(BJ) zero-point energy": -20.5, "heating to 298 K": 4.9}, "PBE0-D3(BJ)_entropy_at_298_K_J_per_mol_K": 220, "ωB97M-V_Gibbs_energy_at_1_bar_kJ_per_mol": {"298 K": 469, "500 K": 424, "700 K": 379}, "D3(BJ)_dispersion's_part_of_PBE0's_value_kJ_per_mol": 19.2}, "the_broken_bond_in_PBE0-D3(BJ)": {"ligand": "Cp", "binds": "by 5 of its 5 possible donor atoms", "distances_Å": {"Ir–C": [2.177, 2.188, 2.188, 2.257, 2.257]}, "sum_of_those_bonds'_orders": 1.39, "ligand's_intrinsic_charge_e": -0.37, "ligand's_Bader_charge_e": -0.25, "electronic_energy_to_part_the_unrelaxed_fragments_kJ_per_mol": 584, "their_relaxation_afterwards_kJ_per_mol": {"the rest": -16, "the ligand": -20}}, "ceilings_on_the_rate": {"method": "A rough ceiling, as no path was searched: the equilibrium constant, times the rate at which the two products would rejoin if every collision of hard spheres 5 Å across did so, and at most kT/h. A barrier to rejoining, a change of spin or the need to line up makes the real rate lower, perhaps by powers of ten. It's the forward rate alone, in the high-pressure limit, so a small molecule at a reactor's pressure can be far slower, and a surface far faster. The rates aren't checked against measurements, and an error of 10 kJ/mol changes one 8-fold at 300 °C. The methods share their entropies, whose error can be tenfold too, and isn't in the spread.", "200 °C": {"log10_of_the_rate_per_s": {"PBE0-D3(BJ)": -36.4, "r²SCAN-D4": -33.6, "ωB97M(2)": -40.6, "CCSD(T)": -36.9}, "spread_across_methods_in_powers_of_ten": 7.0, "in_ωB97M-V": {"set_by": "the products' parting", "ΔH_kJ_per_mol": 534, "log10_of_the_prefactor_of_exp(−ΔH/RT)_per_s": 21.3}}, "300 °C": {"log10_of_the_rate_per_s": {"PBE0-D3(BJ)": -26.3, "r²SCAN-D4": -24.0, "ωB97M(2)": -29.8, "CCSD(T)": -26.8}, "spread_across_methods_in_powers_of_ten": 5.8, "in_ωB97M-V": {"set_by": "the products' parting", "ΔH_kJ_per_mol": 533, "log10_of_the_prefactor_of_exp(−ΔH/RT)_per_s": 21.2}}, "400 °C": {"log10_of_the_rate_per_s": {"PBE0-D3(BJ)": -19.3, "r²SCAN-D4": -17.3, "ωB97M(2)": -22.3, "CCSD(T)": -19.7}, "spread_across_methods_in_powers_of_ten": 4.9, "in_ωB97M-V": {"set_by": "the products' parting", "ΔH_kJ_per_mol": 533, "log10_of_the_prefactor_of_exp(−ΔH/RT)_per_s": 21.1}}}, "species": [{"species": "IrCp(chd)", "name": "(1,3-cyclohexadiene)(cyclopentadienyl)iridium", "formula": "C11H13Ir", "spin": "singlet", "spins_tried": ["singlet", "triplet"], "starts_relaxed": {"by the learned potential": 54, "by DFT, until clearly higher": 3}, "in_PBE0-D3(BJ)": {"bonds_to_the_centre": [{"ligand": "Cp", "count": 1, "binds": "by 5 of its 5 possible donor atoms", "distances_Å": {"Ir–C": [2.177, 2.188, 2.188, 2.257, 2.257]}, "sum_of_those_bonds'_orders": 1.39, "ligand's_intrinsic_charge_e": -0.37}, {"ligand": "chd", "count": 1, "binds": "by 4 of its 4 possible donor atoms", "distances_Å": {"Ir–C": [2.103, 2.103, 2.119, 2.12]}, "sum_of_those_bonds'_orders": 1.99, "ligand's_intrinsic_charge_e": -0.39}], "angles_degrees": {"Cp–Ir–chd": [175]}, "centre's_charge_e": {"intrinsic": 0.76, "Bader": 0.54}, "dipole_moment_D": 0.93, "highest_filled_level_eV": -5.72, "orbital_gap_eV": 5.52, "zero_point_energy_kJ_per_mol": 551.6, "entropy_at_298_K_J_per_mol_K": 415, "strongest_harmonic_infrared_bands_[cm⁻¹,km/mol]": [[820, 22], [3016, 30], [3031, 122], [3091, 36], [3142, 48]], "atoms_Å": "Ir 0.000 0.000 0.000; C 0.805 0.708 1.986; C -0.309 -0.162 2.160; C 0.029 -1.446 1.628; C 1.348 -1.337 1.086; C 1.829 -0.018 1.323; H 0.854 1.741 2.293; H -1.241 0.096 2.636; H -0.581 -2.333 1.658; H 1.897 -2.130 0.603; H 2.795 0.363 1.036; C -2.471 -0.395 -1.746; C -1.370 -1.176 -2.461; C -0.017 -0.674 -2.010; C 0.247 0.739 -1.954; C -0.781 1.468 -1.287; C -1.851 0.627 -0.820; H -3.134 0.105 -2.463; H -3.102 -1.066 -1.159; H -1.444 -2.242 -2.235; H -1.459 -1.083 -3.550; H 0.822 -1.292 -2.319; H 1.169 1.205 -2.275; H -0.691 2.525 -1.071; H -2.548 1.101 -0.135"}}, {"species": "Ir(chd)", "name": "(1,3-cyclohexadiene)iridium", "formula": "C6H8Ir", "spin": "doublet", "⟨S²⟩_in_ωB97M-V": 0.764, "spins_tried": ["doublet", "quartet"], "starts_relaxed": {"by the learned potential": 46, "by DFT, until clearly higher": 3}, "in_PBE0-D3(BJ)": {"bonds_to_the_centre": [{"ligand": "chd", "count": 1, "binds": "by 4 of its 4 possible donor atoms", "distances_Å": {"Ir–C": [2.036, 2.036, 2.157, 2.157]}, "sum_of_those_bonds'_orders": 2.56, "ligand's_intrinsic_charge_e": -0.12}], "centre's_charge_e": {"intrinsic": 0.12, "Bader": 0.04}, "centre's_intrinsic_spin_population": 0.87, "dipole_moment_D": 2.04, "highest_filled_level_eV": -4.44, "orbital_gap_eV": 2.54, "zero_point_energy_kJ_per_mol": 325.8, "entropy_at_298_K_J_per_mol_K": 349, "strongest_harmonic_infrared_bands_[cm⁻¹,km/mol]": [[352, 32], [616, 40], [1026, 27], [3028, 24], [3041, 70]], "atoms_Å": "Ir 0.000 0.000 0.000; C 2.596 -0.512 1.221; C 2.865 -0.442 -0.287; C 1.762 0.346 -0.959; C 1.367 1.622 -0.391; C 1.120 1.557 0.987; C 1.315 0.229 1.538; H 3.420 -0.084 1.802; H 2.488 -1.549 1.542; H 3.833 0.022 -0.507; H 2.889 -1.445 -0.718; H 1.746 0.285 -2.046; H 1.106 2.493 -0.979; H 0.655 2.374 1.524; H 0.925 0.068 2.541"}}, {"species": "Cp", "name": "cyclopentadienyl radical", "formula": "C5H5", "smiles": "[CH]1C=CC=C1", "spin": "doublet", "⟨S²⟩_in_ωB97M-V": 0.767}], "run_times": ["search over shapes, conformers and spins, with the learned potential OrbMol-v2, 3 runs (10 to 25 atoms): 20 to 219 s each on 4 vCPUs (AMD EPYC).", "PBE0-D3(BJ) relaxations and vibrations, in the DFT code (25 atoms): 384 s on 16 vCPUs (AMD EPYC).", "single points in four functionals, with PBE0's charges and bond orders, in the DFT code (25 atoms): 173 s on 16 vCPUs (AMD EPYC).", "PBE0-D3(BJ) relaxations and vibrations, in the DFT code (15 atoms): 421 s on 8 vCPUs (AMD EPYC).", "single points in four functionals, with PBE0's charges and bond orders, in the DFT code (15 atoms): 264 s on 8 vCPUs (AMD EPYC).", "PBE0-D3(BJ) relaxations and vibrations, in the DFT code (10 atoms): 28 s on 4 vCPUs (AMD EPYC).", "single points in four functionals, with PBE0's charges and bond orders, in the DFT code (10 atoms): 54 s on 4 vCPUs (AMD EPYC).", "PBE0 single points without and with spin–orbit coupling, in the DFT code, 2 runs (15 to 25 atoms): 31 to 80 s each on 8 vCPUs (AMD EPYC).", "CCSD(T) in a triple-zeta basis, and MP2 in a quadruple-zeta one, in the DFT code (25 atoms): 52 s on one H200.", "CCSD(T) in a triple-zeta basis, and MP2 in a quadruple-zeta one, in the DFT code, in which at least one calculation stopped for want of memory (15 atoms): 283 s on 16 vCPUs (AMD EPYC).", "CCSD(T) in a triple-zeta basis, and MP2 in a quadruple-zeta one, in the DFT code (15 atoms): 875 s on 32 vCPUs (AMD EPYC).", "PBE0 single points without and with spin–orbit coupling, in the DFT code (10 atoms): 14 s on 4 vCPUs (AMD EPYC).", "CCSD(T) in a triple-zeta basis, and MP2 in a quadruple-zeta one, in the DFT code (10 atoms): 66 s on 8 vCPUs (AMD EPYC).", "PBE0-D3(BJ) single points of the two unrelaxed fragments, in the DFT code (15 atoms): 22 s on 8 vCPUs (AMD EPYC)."]}